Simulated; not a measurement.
{"formula": "La6In2Al", "space_group": "P-62m", "property": "magnetic ground state among collinear orders", "method": {"name": "r²SCAN", "program": "dft", "known_error": "On metals with no moment on V to Ni or in an f shell in our tests, it told rightly whether a magnet has a net moment or is an antiferromagnet in 4 of 7, gave moments to 7 of 18 that have no magnetic order, and made weak magnets' moments several times too large. Its competing phases and elements may have used any of our builds. Put on one zero, their energies agreed within 0.13 meV per atom in nine of ten, but about one magnetic run in fifty ended in another state."}, "notes": ["The moments are spins alone, and a site's is that within a sphere whose radius is about 0.4 of its atom's shortest bond.", "A label such as La1 counts that element's sites, in the structure's order.", "The polarisation is averaged over about 0.1 eV.", "r²SCAN can give a metal moments that are too large, or that the real one lacks, and can choose the wrong order."], "caution": "Some of these results are doubtful; see the notes after them.", "structure": {"cell": {"a": 8.601, "c": 4.759}, "sites": [["La", "3f", 0.2532, 0, 0], ["La", "3g", 0.5908, 0, 0.5], ["In", "2c", "1/3", "2/3", 0], ["Al", "1b", 0, 0, 0.5]], "relaxed_in": "r²SCAN", "starting_structure": "a calculated one from the Alexandria database"}, "values": {"magnetic_order": "ferromagnetic", "kind_of_order_is_decided_in_this_method": true, "net_moment_μB_per_formula_unit": 3.06, "magnetisation_T": 0.12, "site_moments_μB": {"La1": 0.22, "La2": 0.27, "In": -0.12, "Al": -0.09}, "spin_polarisation_at_fermi_level_percent": 87, "list_of_orders": [{"order": "parallel spins", "energy_meV_per_magnetic_atom": 0}, {"order": "spins opposed in all of the La2–La2 pairs at 4.76 Å (0.2 μB on only half of the La)", "energy_meV_per_magnetic_atom": 19.5}, {"order": "spins opposed in none of the La2–La2 pairs at 4.76 Å and 2/3 of the La1–La1 pairs at 5.66 Å (0.2 μB on only 2/3 of the La)", "energy_meV_per_magnetic_atom": 20}]}, "ground_state": {"method": "r²SCAN", "program": "dft", "energy_above_hull_meV_per_atom": 24}, "notes_on_the_results": {"notes": ["By their coarse meshes of k-points, the list's energies can be several meV off.", "This is the lowest state found from seven collinear starts. The list's distances and energies, per La, are from rougher runs with fewer k-points, on the structure relaxed from parallel spins. With the two compared states relaxed and with the full k-points, the best other state lies 16.7 meV per La higher. The list leaves out the state without moments, which lies at +40."]}}